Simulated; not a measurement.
{"formula": "LaNiO2", "space_group": "P4/mmm", "property": "electric field gradients and quadrupole couplings", "method": {"name": "r²SCAN+U (U = 2.4 eV on Ni)", "program": "dft", "known_error": "In our tests on 74 crystals, none a known magnet or with a U, 83 quadrupole couplings lay typically 10% from the measured ones, but small ones can be far off, and in four salts with nearly degenerate d orbitals Fe's Mössbauer splittings were mostly 1.6 to 3 times too large."}, "notes": ["The gradients are for atoms at rest. Vzz is the tensor's principal value of largest size. A coupling is the size of eQVzz/h, for the isotope's tabulated quadrupole moment Q (Stone, IAEA, INDC(NDS)-0833, 2021).", "The gradients are those of the magnetic state, whose order, uneven filling of the orbitals or slight distortion can give a site a gradient or an asymmetry that the structure's symmetry forbids. Where it makes a site's atoms differ, the largest is given. An NQR line leaves out the hyperfine field of that order, which would split it.", "The remaining notes are on the crystal's structure and ground state.", "r²SCAN+U can choose the wrong magnetic order, or give one to a crystal that really has none."], "caution": "Some of these results are doubtful; see the notes after them.", "structure": {"cell": {"a": 3.984, "c": 3.339}, "sites": [["La", "1a", 0, 0, 0], ["Ni", "1d", 0.5, 0.5, 0.5], ["O", "2e", 0, 0.5, 0.5]], "relaxed_in": "r²SCAN+U (U = 2.4 eV on Ni)", "starting_structure": "a calculated one from the Materials Project"}, "values": {"sites": {"La": {"Vzz_1e21_V_per_m2": -1.05, "asymmetry": 0.0, "Vzz_axis": "along c", "isotope": "139La", "quadrupole_coupling_size_MHz": 5.24, "highest_NQR_line_MHz": 1.12}, "Ni": {"Vzz_1e21_V_per_m2": null}, "O": {"Vzz_1e21_V_per_m2": 4.07, "asymmetry": 0.36, "isotope": "17O", "quadrupole_coupling_size_MHz": 2.52, "highest_NQR_line_MHz": 0.737}}}, "ground_state": {"method": "r²SCAN+U", "program": "dft", "energy_above_hull_meV_per_atom": 230, "magnetic_order": "antiferromagnetic"}, "notes_on_the_results": {"notes": ["In 10²¹ V/m², Vzz comes out as +0.15 (asymmetry 0.00) at Ni. That isn't given as a value, since it changes much with the k-points.", "At O, a coarser mesh of k-points may change the gradient by up to a quarter, or by 0.04 × 10²¹ V/m² where it is small.", "The remaining notes are on the crystal's structure and ground state.", "The lowest calculated mixture of competing phases rests on the fitted energy of Ni, with which that metal's compounds are usually off by 0.1 eV for each of its atoms, and seldom by over 0.3. Alloys and other metal-rich compounds of Ni are left out in r²SCAN+U, and one of them might lower the mixture.", "The electrons with a U may settle in several states, and this is the lowest that a search found in this cell.", "The crystal comes out as a metal with its U, which suits insulators: a U favours moments, and an order of charges or orbitals that would open a gap can be missed."]}, "run_times": {"this_property": ["r²SCAN+U single point with electric field gradients, 2 runs (8 atoms, spin-polarised): 21 s (1,664 k-points) and 34 s (3,744 k-points) on 16 vCPUs (AMD EPYC)."]}}